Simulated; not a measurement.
{"formula": "Yb2WO6", "space_group": "P2/c", "property": "band gap", "method": {"name": "HSE06, without phonons or spin–orbit coupling", "program": "dft", "known_error": "We have no test on such magnets, and in our tests on 44 magnetic insulators of 3d metals HSE06 missed the measured gap by 0.7 eV on average."}, "notes": ["The least direct gap is taken within one spin.", "HSE06 with spin–orbit coupling isn't set up here for magnets.", "Spin–orbit coupling, which is left out, splits a partly filled f shell, and may change this gap markedly.", "Coordinates of k are in the reciprocal axes of the conventional cell.", "The remaining notes are on the crystal's structure and ground state.", "r²SCAN binds trivalent Yb too weakly, by about 0.6 eV for each Yb atom beyond its usual error, and divalent YbCl₂ by 0.4, in our tests against measurement. It also puts Yb's filled 4f levels too high, which narrows the gap of a compound of divalent Yb or closes it.", "The ground state's band edges weren't searched for again with spin–orbit coupling, so its gap with that may be too wide. The ground state's two gaps alone don't show whether spin–orbit coupling has inverted the bands.", "r²SCAN can choose the wrong magnetic order, or give one to a crystal that really has none."], "caution": "The crystal's structure or ground state is in some doubt; see the notes after the results.", "values": {"band_gap_eV": 4.42, "gap_type": "indirect", "valence_top_at": "Γ", "conduction_bottom_at": "zone-boundary point k = (0, 0.5, 0)", "least_direct_gap_eV": 4.47, "least_direct_gap_at": "Γ", "band_gap_with_spin_orbit_eV": null}, "structure": {"cell": {"a": 7.527, "b": 5.268, "c": 11.254, "beta": 104.85}, "sites": [["Yb", "2e", 0, 0.1819, 0.25], ["Yb", "2f", 0.5, 0.2371, 0.25], ["Yb", "4g", 0.3019, 0.309, 0.9218], ["W", "4g", 0.2185, 0.2486, 0.6113], ["O", "4g", 0.0144, 0.1408, 0.8903], ["O", "4g", 0.132, 0.3526, 0.4495], ["O", "4g", 0.2121, 0.4856, 0.2292], ["O", "4g", 0.2827, 0.0338, 0.7711], ["O", "4g", 0.3548, 0.0196, 0.07], ["O", "4g", 0.4377, 0.4686, 0.6026]], "relaxed_in": "r²SCAN", "starting_structure": "a calculated one from the Materials Project"}, "ground_state": {"method": "r²SCAN", "program": "dft", "energy_above_hull_meV_per_atom": 0, "band_gap_eV": 0.52, "band_gap_with_spin_orbit_eV": 0.36, "magnetic_order": "ferromagnetic", "kind_of_order_is_decided_in_this_method": false}, "notes_on_the_results": {"notes": ["Both edges belong to the minority spin.", "The remaining notes are on the crystal's structure and ground state.", "Learned potentials relaxed some other structures of this formula and put them higher, and DFT didn't calculate them, so one may still be lower.", "The magnetic order is undecided, since the lowest states are too close to rank with confidence.", "The gap depends on the order: in r²SCAN and on the same k-points, another state, with opposed spins and no net moment, has a gap that is 0.06 eV wider."]}, "run_times": {"this_property": ["HSE06 single point with band energies (36 atoms, 18 k-points, bands at 8 k-points, spin-polarised): 14 min on 32 vCPUs (Intel Xeon)."]}}